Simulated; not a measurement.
{"material": "amorphous Ga₀.₈Zr₀.₂O₁.₆ on GaN", "family": "amorphous insulators on GaN and silicon carbide", "design": {"channel": "GaN", "host": "Ga", "guest": "Zr", "share": 0.2, "nitrogen": 0}, "what": "one cell of amorphous Ga₀.₈Zr₀.₂O₁.₆", "formula": "Ga36Zr9O72", "method": "Quenched from the melt with the learned potential PET-MAD, which also gave the vibrations, and relaxed with its cell in r²SCAN (our DFT code). The gap with vibrations is from one snapshot, so its difference from the gap at rest is noisy. A gap is at Γ. It passes over one filled level for every 20 anions, and up to as many empty ones that are spread over fewer than ten atoms. The optical permittivity is from r²SCAN in VASP.", "check_against_measurements": {"summary": "Barriers for holes were compared with 18 photoemission values from three groups, mostly of simple oxides on GaN. A change of insulator within one group's values was 0.63 eV off, against 1.03 eV for predicting no change, but among the metal oxides alone it was hardly better than predicting no change. Barriers for electrons failed the same check (1.6 eV off, no better than no change), and oxynitrides, the interface's own dipole and the other properties are unchecked.", "properties": {"barrier for holes": {"bar": "missed, with an error in a change of 0.63 eV, where 0.5 was allowed and predicting no change gives 1.03", "least_change_taken_as_resolved": "0.65 eV"}}, "failed": {"barrier for electrons": "an error in a change of 1.63 eV, against a bar of 0.50 and 1.60 for predicting no change"}}, "known_limit": "Against 12 measured cases on GaN and SiC, ten of this method's conduction edges were within about 0.8 eV, as often high as low. MgO's was about 3 eV too low, and that of an oxide of Al and Ti 1.5 eV too high. So a change in the barrier for electrons between insulators was no better than predicting none.", "caveats": ["By our own rule, a cell is partly crystallised if its cations' strongest Bragg peak is over half a perfect crystal's. Glassy ones have 0.15 to 0.4 of it, and some lie between.", "The hybrid's gaps of these glasses can miss those of real films by about 2 eV either way. Silica's is 9.9 eV against a measured 8.9 (Afanas'ev and Stesmans, 2000), and MgO's barriers on GaN are 2.3 eV for holes and 0.1 for electrons, against a measured 1.2 and 2.8 (Supardan and colleagues, 2019)."], "quench_ps": 14.7, "partly_crystallised": false, "density_g_cm3": 4.744, "optical_permittivity_zz": 3.469, "gap_ev": {"r2scan": 3.253, "hse06": 4.396, "dielectric_dependent_pbe0": 5.521, "dielectric_dependent_pbe0_with_vibrations": 5.267}, "cations": {"Ga": {"anions_around": 4.472, "median_bond_angstrom": 1.876}, "Zr": {"anions_around": 6.333, "median_bond_angstrom": 2.149}}, "largest_force_left_ev_angstrom": 0.032, "structure_from_learned_potential": {"lattice_angstrom": [[11.593, 0.0, 0.0], [0.0, 11.593, 0.0], [0.0, 0.0, 11.593]], "sites_fractional": [["O", 0.1411, 0.0657, 0.4068], ["O", 0.309, 0.1409, 0.5568], ["O", 0.106, 0.173, 0.6909], ["O", 0.4724, 0.9513, 0.2847], ["O", 0.9836, 0.4145, 0.2489], ["O", 0.9118, 0.0177, 0.4459], ["O", 0.7087, 0.6015, 0.6072], ["Ga", 0.037, 0.6368, 0.4567], ["O", 0.3985, 0.345, 0.1378], ["O", 0.3302, 0.3903, 0.4333], ["O", 0.3478, 0.104, 0.0965], ["O", 0.6055, 0.7388, 0.233], ["O", 0.5118, 0.5255, 0.5012], ["O", 0.601, 0.1633, 0.9566], ["Ga", 0.0016, 0.6348, 0.7524], ["O", 0.5498, 0.5689, 0.083], ["Ga", 0.438, 0.4934, 0.368], ["Ga", 0.4574, 0.0953, 0.921], ["O", 0.8121, 0.862, 0.628], ["Zr", 0.8774, 0.1159, 0.2977], ["O", 0.4452, 0.952, 0.9882], ["Ga", 0.9741, 0.8345, 0.6061], ["Zr", 0.0349, 0.1324, 0.5294], ["Ga", 0.2512, 0.5047, 0.7802], ["Ga", 0.9792, 0.3694, 0.4021], ["O", 0.5752, 0.1802, 0.2118], ["Ga", 0.6839, 0.1752, 0.0938], ["O", 0.6928, 0.3413, 0.0754], ["O", 0.4403, 0.074, 0.7573], ["Ga", 0.9133, 0.7676, 0.9742], ["Ga", 0.0029, 0.5797, 0.1765], ["Ga", 0.0686, 0.3413, 0.1222], ["O", 0.7004, 0.4935, 0.8937], ["O", 0.8105, 0.306, 0.8515], ["Zr", 0.8685, 0.471, 0.8918], ["Zr", 0.0485, 0.027, 0.8062], ["Ga", 0.958, 0.8288, 0.3199], ["O", 0.3054, 0.6375, 0.7088], ["O", 0.6303, 0.2769, 0.74], ["O", 0.3848, 0.7851, 0.109], ["Ga", 0.7923, 0.2713, 0.6989], ["O", 0.9312, 0.3873, 0.0392], ["Ga", 0.6909, 0.7556, 0.5998], ["O", 0.9578, 0.9143, 0.9283], ["O", 0.3789, 0.599, 0.2767], ["Ga", 0.6326, 0.2779, 0.3345], ["O", 0.3793, 0.1688, 0.3484], ["O", 0.2507, 0.958, 0.2511], ["O", 0.7591, 0.3858, 0.5925], ["Ga", 0.5508, 0.5503, 0.9175], ["Ga", 0.4702, 0.6723, 0.1784], ["Ga", 0.5386, 0.1717, 0.6674], ["Ga", 0.1645, 0.6065, 0.9909], ["O", 0.495, 0.6972, 0.893], ["O", 0.3528, 0.2244, 0.894], ["O", 0.101, 0.3125, 0.4881], ["O", 0.24, 0.7405, 0.9306], ["Ga", 0.4162, 0.2013, 0.2003], ["O", 0.077, 0.7896, 0.7372], ["O", 0.5711, 0.2692, 0.479], ["Ga", 0.3911, 0.8051, 0.9463], ["Ga", 0.38, 0.9415, 0.1508], ["O", 0.1105, 0.559, 0.84], ["O", 0.0189, 0.6773, 0.2977], ["O", 0.7795, 0.2806, 0.2707], ["O", 0.9767, 0.9632, 0.2352], ["Ga", 0.6493, 0.3201, 0.9005], ["Ga", 0.2145, 0.1324, 0.9974], ["O", 0.3739, 0.915, 0.5319], ["O", 0.6519, 0.8554, 0.4778], ["O", 0.2354, 0.379, 0.6884], ["O", 0.1104, 0.0365, 0.0687], ["O", 0.5617, 0.4149, 0.285], ["Zr", 0.3159, 0.014, 0.4113], ["O", 0.9275, 0.4759, 0.728], ["Ga", 0.8272, 0.3982, 0.1668], ["O", 0.0191, 0.9848, 0.6386], ["Ga", 0.4621, 0.9298, 0.6613], ["O", 0.516, 0.5304, 0.7497], ["O", 0.1626, 0.5704, 0.5177], ["Zr", 0.2756, 0.1974, 0.7205], ["O", 0.1317, 0.5018, 0.1119], ["O", 0.5931, 0.0384, 0.6052], ["O", 0.0281, 0.6849, 0.0519], ["Zr", 0.7604, 0.01, 0.5394], ["O", 0.8885, 0.6544, 0.8627], ["Ga", 0.2048, 0.4237, 0.5308], ["O", 0.9155, 0.2273, 0.4311], ["O", 0.7798, 0.784, 0.0495], ["Ga", 0.8481, 0.5237, 0.5939], ["O", 0.7155, 0.0492, 0.3603], ["Ga", 0.4586, 0.6823, 0.7361], ["O", 0.9707, 0.1357, 0.9034], ["O", 0.8024, 0.8071, 0.2948], ["O", 0.3642, 0.8484, 0.7741], ["O", 0.8294, 0.5609, 0.1687], ["O", 0.2142, 0.0622, 0.8497], ["O", 0.4358, 0.2943, 0.6443], ["Ga", 0.1167, 0.0461, 0.2328], ["Ga", 0.7531, 0.7026, 0.1766], ["Ga", 0.3381, 0.3565, 0.9888], ["Ga", 0.4039, 0.2588, 0.4835], ["O", 0.8348, 0.1367, 0.6355], ["Ga", 0.5464, 0.4153, 0.1229], ["O", 0.5095, 0.3923, 0.9508], ["O", 0.0303, 0.8062, 0.461], ["Zr", 0.5863, 0.4407, 0.6181], ["O", 0.1862, 0.2856, 0.0292], ["O", 0.8156, 0.091, 0.117], ["O", 0.5537, 0.792, 0.6725], ["Zr", 0.6349, 0.8929, 0.3188], ["Ga", 0.9478, 0.0417, 0.032], ["O", 0.03, 0.1918, 0.214], ["O", 0.9258, 0.5081, 0.4553], ["Ga", 0.2278, 0.766, 0.7712], ["O", 0.9453, 0.6668, 0.6066], ["O", 0.3011, 0.4988, 0.9316]]}, "structure_after_r2scan": {"lattice_angstrom": [[11.581, -0.013, 0.238], [-0.013, 11.271, 0.147], [0.238, 0.147, 12.028]], "sites_fractional": [["O", 0.1418, 0.0639, 0.4388], ["O", 0.3246, 0.1407, 0.5634], ["O", 0.1141, 0.1589, 0.6801], ["O", 0.4638, 0.9459, 0.2846], ["O", 0.9834, 0.4171, 0.2506], ["O", 0.9052, 0.0179, 0.4424], ["O", 0.7148, 0.6071, 0.6011], ["Ga", 0.052, 0.641, 0.4459], ["O", 0.396, 0.3381, 0.134], ["O", 0.3354, 0.3903, 0.4426], ["O", 0.3194, 0.0969, 0.1179], ["O", 0.6019, 0.7409, 0.2336], ["O", 0.5292, 0.5219, 0.4946], ["O", 0.6087, 0.1595, 0.9544], ["Ga", 0.0058, 0.6547, 0.7661], ["O", 0.549, 0.5683, 0.0832], ["Ga", 0.4493, 0.4902, 0.3728], ["Ga", 0.4687, 0.0944, 0.9104], ["O", 0.7926, 0.8685, 0.6066], ["Zr", 0.8871, 0.1194, 0.2945], ["O", 0.4384, 0.9602, 0.9918], ["Ga", 0.9504, 0.8405, 0.5883], ["Zr", 0.0232, 0.1355, 0.5339], ["Ga", 0.2455, 0.5006, 0.7848], ["Ga", 0.9808, 0.3802, 0.4022], ["O", 0.5704, 0.1646, 0.2012], ["Ga", 0.6857, 0.1702, 0.0883], ["O", 0.6916, 0.3402, 0.0745], ["O", 0.4415, 0.0789, 0.7574], ["Ga", 0.9078, 0.7643, 0.9812], ["Ga", 0.004, 0.5786, 0.1792], ["Ga", 0.0733, 0.3406, 0.1237], ["O", 0.7064, 0.4921, 0.8942], ["O", 0.8122, 0.2993, 0.8511], ["Zr", 0.8774, 0.4647, 0.8902], ["Zr", 0.0522, 0.0089, 0.7965], ["Ga", 0.955, 0.8269, 0.3154], ["O", 0.3052, 0.6394, 0.7197], ["O", 0.6316, 0.2765, 0.7439], ["O", 0.3827, 0.7834, 0.1123], ["Ga", 0.7942, 0.2701, 0.7037], ["O", 0.9349, 0.3849, 0.0423], ["Ga", 0.6759, 0.759, 0.582], ["O", 0.9515, 0.9113, 0.9267], ["O", 0.385, 0.5956, 0.2847], ["Ga", 0.6308, 0.2525, 0.3244], ["O", 0.3776, 0.1671, 0.3518], ["O", 0.236, 0.9491, 0.2662], ["O", 0.7677, 0.3916, 0.6022], ["Ga", 0.5585, 0.5527, 0.9209], ["Ga", 0.4709, 0.6708, 0.1804], ["Ga", 0.5411, 0.1767, 0.6662], ["Ga", 0.1641, 0.6042, 0.9921], ["O", 0.499, 0.7008, 0.8948], ["O", 0.3551, 0.2161, 0.9027], ["O", 0.0929, 0.3214, 0.4967], ["O", 0.2454, 0.741, 0.9404], ["Ga", 0.4083, 0.1925, 0.2036], ["O", 0.0868, 0.8066, 0.7631], ["O", 0.5786, 0.2484, 0.469], ["Ga", 0.3946, 0.8085, 0.9543], ["Ga", 0.3672, 0.9368, 0.1634], ["O", 0.1059, 0.5599, 0.8483], ["O", 0.0293, 0.6792, 0.2918], ["O", 0.7794, 0.2742, 0.2609], ["O", 0.9814, 0.9665, 0.239], ["Ga", 0.6508, 0.3205, 0.899], ["Ga", 0.2195, 0.1295, 0.9861], ["O", 0.3627, 0.9123, 0.5406], ["O", 0.6371, 0.8614, 0.4646], ["O", 0.2331, 0.3783, 0.6898], ["O", 0.1029, 0.0353, 0.0539], ["O", 0.5566, 0.3975, 0.2811], ["Zr", 0.3046, 0.0113, 0.4208], ["O", 0.9335, 0.479, 0.7321], ["Ga", 0.824, 0.3971, 0.1621], ["O", 0.0019, 0.9788, 0.6392], ["Ga", 0.4552, 0.9323, 0.6583], ["O", 0.5261, 0.5336, 0.752], ["O", 0.1727, 0.5785, 0.5127], ["Zr", 0.2764, 0.1935, 0.7174], ["O", 0.1371, 0.501, 0.1143], ["O", 0.5861, 0.0373, 0.6053], ["O", 0.0245, 0.6823, 0.0531], ["Zr", 0.7467, 0.0231, 0.5251], ["O", 0.8869, 0.6534, 0.8725], ["Ga", 0.2066, 0.4252, 0.5349], ["O", 0.9177, 0.2324, 0.4197], ["O", 0.774, 0.7877, 0.0559], ["Ga", 0.8591, 0.5334, 0.6038], ["O", 0.7125, 0.0615, 0.3525], ["Ga", 0.4586, 0.6836, 0.7458], ["O", 0.9727, 0.1302, 0.8812], ["O", 0.8, 0.8083, 0.2925], ["O", 0.3707, 0.8528, 0.7831], ["O", 0.8284, 0.5608, 0.1765], ["O", 0.2137, 0.0609, 0.8429], ["O", 0.4483, 0.3059, 0.6368], ["Ga", 0.123, 0.0422, 0.2062], ["Ga", 0.7508, 0.7036, 0.1817], ["Ga", 0.3406, 0.3538, 0.9901], ["Ga", 0.4151, 0.2561, 0.4831], ["O", 0.829, 0.1421, 0.6223], ["Ga", 0.5442, 0.41, 0.1247], ["O", 0.5103, 0.3925, 0.9519], ["O", 0.0178, 0.8041, 0.454], ["Zr", 0.5933, 0.4472, 0.6208], ["O", 0.1847, 0.2848, 0.0227], ["O", 0.8241, 0.0954, 0.1116], ["O", 0.5459, 0.7916, 0.6645], ["Zr", 0.6288, 0.8996, 0.3109], ["Ga", 0.9434, 0.0475, 0.0127], ["O", 0.0462, 0.1927, 0.2145], ["O", 0.9342, 0.522, 0.4633], ["Ga", 0.234, 0.7709, 0.7874], ["O", 0.9522, 0.6801, 0.6273], ["O", 0.2983, 0.4953, 0.9273]]}, "run_times": ["r²SCAN and HSE06 on the channel's crystal in our DFT code (4 atoms): 11 s on 16 vCPUs (Intel Xeon).", "melt, quench and vibrations of the glass with PET-MAD, 6 runs (117 atoms): 2,547 to 2,969 s each on 4 vCPUs (AMD EPYC).", "r²SCAN relaxation of the glass in our DFT code, 6 runs (117 atoms): 190 to 483 s each on 16 vCPUs (AMD EPYC, Intel Xeon).", "levels of the glass in our DFT code, once with HSE06 and twice with dielectric-dependent PBE0, 6 runs (117 atoms): 322 to 690 s each on 16 vCPUs (AMD EPYC, Intel Xeon).", "melt and quench of the insulator on the channel with PET-MAD, 10 runs (294 atoms): 1,564 to 2,361 s each on 16 vCPUs (AMD EPYC).", "r²SCAN relaxation of the stack in our DFT code, 10 runs (384 atoms): 300 to 1,093 s each on 16 vCPUs (AMD EPYC, Intel Xeon)."]}